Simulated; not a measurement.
{"formula": "CsK2ScCl6", "space_group": "R3", "property": "effective masses", "method": {"name": "r²SCAN+rVV10 without spin–orbit coupling or phonons, as the bare bands' conductivity masses, averaged over each edge's carriers at 300 K", "program": "The DFT code and BoltzTraP2 26.3.1"}, "notes": ["A carrier's mass is the harmonic mean over directions.", "The distance to the next band is the least at one k-point, among the states within 0.1 eV of the edge.", "A density-of-states mass gives the effective density of states at 300 K, and can lie under the conductivity mass where a band isn't parabolic.", "Values are capped at 50 mₑ. A heavier mass is only rough, and the interpolation's noise can make it far too light.", "Coordinates of k are in the reciprocal axes of the conventional cell.", "The remaining notes are on the crystal's structure and ground state.", "The gap of a halide in r²SCAN+rVV10 is typically 25 to 35% too narrow, by our tests."], "caution": "Some of these results are doubtful; see the notes after them.", "structure": {"cell": {"a": 7.633, "c": 19.649}, "sites": [["Cs", "3a", 0, 0, 0], ["K", "3a", 0, 0, 0.2017], ["K", "3a", 0, 0, 0.7224], ["Sc", "3a", 0, 0, 0.5174], ["Cl", "9b", 0.0676, 0.3844, 0.1143], ["Cl", "9b", 0.0859, 0.6878, 0.2627]], "relaxed_in": "r²SCAN+rVV10", "starting_structure": "a calculated one from the Alexandria database"}, "values": {"electron_mass_mₑ": 36, "electron_masses_by_direction_mₑ": {"in the ab plane": "over 50", "along c": 22}, "electron_density_of_states_mass_mₑ": 21, "effective_density_of_conduction_states_at_300_K_per_cm3": 2.4e+21, "conduction_bottom_at": "Γ", "distance_to_the_next_conduction_band_eV": 0.0, "hole_mass_mₑ": 20, "hole_masses_by_direction_mₑ": {"in the ab plane": 21, "along c": 19}, "hole_density_of_states_mass_mₑ": 25, "effective_density_of_valence_states_at_300_K_per_cm3": 3.1e+21, "valence_top_at": "zone-boundary point k = (0.5, 0, 0.5)", "distance_to_the_next_valence_band_eV": 0.01}, "ground_state": {"method": "r²SCAN+rVV10", "program": "dft", "energy_above_hull_meV_per_atom": 69, "magnetic_order": "none"}, "notes_on_the_results": {"notes": ["Electrons, whose edge lies at Γ: 53 mₑ in the ab plane and 21.6 along c, with a harmonic mean of 35.7. Their density-of-states mass, with all bands and valleys, is 20.8 mₑ. At the edge's own wavevector, the next band lies 0.06 eV higher. Among the states within 0.1 eV of the edge, that vertical distance falls to zero."], "on_the_method": {"known_error": "We have no test on bands as narrow as its electrons' and holes', whose masses depend strongly on the functional, and whose real carriers often hop as small polarons."}}, "run_times": {"this_property": ["r²SCAN+rVV10 single point with band energies (10 atoms, 3×3×3 k-mesh, bands at 35 k-points): 16 s on 4 vCPUs (Intel Xeon).", "r²SCAN+rVV10 single point with band energies, 3 runs (10 atoms, 3×3×3 k-mesh): from 17 s (bands at 183 k-points) to 40 s (bands at 320 k-points) on 16 vCPUs (Intel Xeon), summing to 86 s.", "BoltzTraP2, band interpolation and Boltzmann transport (10 atoms, 11 bands, 178 irreducible k-points): 6 s on 4 vCPUs (AMD EPYC).", "Together these used 24 vCPU-minutes."]}}